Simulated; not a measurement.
{"formula": "HfZrSeS5", "space_group": "Pm", "property": "second-order optical susceptibility", "method": {"name": "r²SCAN perturbation theory to third order, for the electrons at low frequency with the ions held, on the structure from r²SCAN+rVV10", "program": "The DFT code, with our own scripts for the figures over directions", "known_error": "In our tests on CdTe, ZnGeP₂, GaAs and ZnO, whose gaps in r²SCAN are under 1.5 eV, the largest entries were 1.2, 1.2, 1.35 and 3.2 times those measured with infrared light (ZnO's by Zu et al., arXiv:2304.14532), and a smaller entry was far rougher."}, "notes": ["The response has local fields but no excitons, and keeps r²SCAN's own gap, which is about 1.3 eV on its k-mesh, though a mesh can miss the band edges.", "d is half of χ⁽²⁾, in Voigt's notation with x along a, y along b and z normal to both. Symmetry, and Kleinman's at low frequency, gives the entries that aren't listed, and all change sign in the inverted crystal.", "A powder's d is Kurtz and Perry's root mean square over orientations, which ignores phase matching. The largest d is a size, without its sign.", "The values leave out spin–orbit coupling.", "The remaining notes are on the crystal's structure and ground state.", "The gap in r²SCAN+rVV10 is typically 20 to 30% too narrow, by our tests."], "caution": "The crystal's structure or ground state is in some doubt; see the notes after the results.", "structure": {"cell": {"a": 5.131, "b": 3.636, "c": 9.22, "beta": 97.88}, "sites": [["Hf", "1a", 0, 0, 0], ["Zr", "1b", 0.4267, 0.5, 0.6975], ["Se", "1a", 0.1695, 0, 0.504], ["S", "1a", 0.4755, 0, 0.9024], ["S", "1a", 0.6064, 0, 0.5358], ["S", "1b", 0.246, 0.5, 0.1679], ["S", "1b", 0.8415, 0.5, 0.171], ["S", "1b", 0.9516, 0.5, 0.7989]], "relaxed_in": "r²SCAN+rVV10", "starting_structure": "a calculated one, made by putting other elements into a structure from the Materials Project or the Crystallography Open Database and relaxing it with the learned potential PET-OMat"}, "values": {"powder_d_pm_per_V": 42.0, "largest_d_with_pump_and_harmonic_polarised_alike_pm_per_V": 97.7, "light_polarised_for_that_d": "at θ = 87° from z and φ = 180° from x", "d_pm_per_V": {"d11": -97.3, "d31": 5.59, "d12": -5.52, "d33": -5.19, "d13": 4.11, "d32": -2.03}, "refractive_indices_for_light_polarised": {"at θ = 3° from z and φ = 180° from x": 2.331, "along b": 2.881, "at θ = 87° from z and φ = 0° from x": 2.893}, "miller_ratio_pm_per_V": 0.163}, "ground_state": {"method": "r²SCAN+rVV10", "program": "dft", "energy_above_hull_meV_per_atom": 10, "magnetic_order": "none"}, "notes_on_the_results": {"notes": ["Miller's ratio is the powder's d over the cube of the mean linear susceptibility. The run bounds its own numerical error at 0.20 pm/V in an entry of d.", "The remaining notes are on the crystal's structure and ground state.", "The crystal's relaxation moved far from the starting structure."]}, "run_times": {"this_property": ["r²SCAN DFPT Raman tensors and χ⁽²⁾ with their ground state (8 atoms, 105 k-points, 1,232-point k-mesh for the density and further k-points of its own for the field's response): 7.4 min on 16 vCPUs (AMD EPYC)."]}}